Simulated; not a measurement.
{"formula": "BaCa2Zn2Sn2", "space_group": "R-3m", "property": "plasma frequency and Fermi velocity", "method": {"name": "r²SCAN", "program": "The DFT code and BoltzTraP2 26.3.1", "known_error": "In our tests on 28 metals, its plasma frequencies missed the measured ones by 13% in the median and were mostly too high, most of all in the magnets Fe and FeSn, at 1.7 and 2.6 times the measured."}, "notes": ["BoltzTraP2 interpolated the bands from 319 irreducible k-points. The sums over the Fermi surface are at 300 K, without spin–orbit coupling. The plasma frequency is Drude's, unscreened. All electrons are taken to have one mean free path λ, which isn't calculated. Correlations that make electrons heavier are left out."], "caution": "Some of these results are doubtful; see the notes after them.", "structure": {"cell": {"a": 4.881, "c": 28.927}, "sites": [["Ba", "3a", 0, 0, 0], ["Ca", "6c", 0, 0, 0.1376], ["Zn", "6c", 0, 0, 0.4462], ["Sn", "6c", 0, 0, 0.2521]], "relaxed_in": "r²SCAN", "starting_structure": "a calculated one from the Alexandria database"}, "values": {"plasma_frequency_eV": 1.34, "rms_fermi_velocity_1e5_m_per_s": 4.38, "resistivity_times_mean_free_path_1e-16_ohm_m2": 124, "lowest_plasma_frequency_eV": 1.28, "highest_plasma_frequency_eV": 1.36, "resistivity_times_mean_free_path_along_best_axis_1e-16_ohm_m2": 123, "resistivity_times_mean_free_path_along_worst_axis_1e-16_ohm_m2": 127}, "ground_state": {"method": "r²SCAN", "program": "dft", "energy_above_hull_meV_per_atom": 99, "magnetic_order": "none"}, "notes_on_the_results": {"notes": ["The plasma frequency is 1.36 eV in the ab plane and 1.28 along c, with a root mean square of 1.34. On their own k-mesh, these sums have 0.10 states per eV and atom at the Fermi level.", "The resistivity times λ is 123 × 10⁻¹⁶ Ω m² in the ab plane and 127 along c, with a harmonic mean of 124.", "In this method it has few carriers, whose number rests on a slight overlap of the bands, so these figures are only rough."]}, "run_times": {"this_property": ["r²SCAN single point with band energies, 2 runs (7 atoms, 256 k-points): 12 s (bands at 50 k-points) and 15 s (bands at 132 k-points) on 4 vCPUs (AMD EPYC).", "r²SCAN single point with band energies, 3 runs (7 atoms, 256 k-points): from 10 s to 12 s (both of those: bands at 320 k-points) on 16 vCPUs (AMD EPYC), summing to 33 s.", "BoltzTraP2, band interpolation and Boltzmann transport, 3 runs (7 atoms, 3 bands): from 3 s (50 irreducible k-points) to 3 s (319 irreducible k-points) on 4 vCPUs (AMD EPYC), summing to 9 s.", "Together these used 11 vCPU-minutes."]}}